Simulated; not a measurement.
{"formula": "ZnGaAlO4", "space_group": "Imma", "property": "surface energy and band edges", "of": {"face": "(1 0 0)", "termination": "half a plane of O, with half a plane of Al at 0.12 Å, half a plane of O at 0.23 Å and ZnGaO2 at 1.56 Å beneath it as cut"}, "method": {"name": "r²SCAN on a slab, with HSE06 for the band edges that are marked so", "program": "dft", "known_error": "In our tests on ten faces, ionisation energies were on average 0.4 eV off in HSE06 and 0.8 in r²SCAN, and up to 1.1 and 1.7 too low (MgO), and seven faces' affinities 0.3 and 0.4 eV off on average, and up to 0.9 and 1.2; the surface energy is untested."}, "notes": ["The band edges are the crystal's own, and leave out the face's states in the gap.", "The cut isn't flat, but goes round some atoms.", "The cut breaks 8.3 Al–O (1.93 Å), 8.3 Ga–O (1.98 Å) and 4.2 Zn–O (1.96 Å) bonds per nm², for the two new faces together.", "The slab is bare and stoichiometric. A learned potential (PET-OMat) chose its cut and starting positions, from which r²SCAN relaxed it, with its middle held. A reconstruction may have been missed.", "The remaining notes are on the crystal's structure and ground state.", "The gap in r²SCAN is typically 20 to 30% too narrow, by our tests."], "structure": {"cell": {"a": 5.76, "b": 5.835, "c": 8.22}, "sites": [["Zn", "4e", 0, 0.25, 0.6266], ["Ga", "4a", 0, 0, 0], ["Al", "4c", 0.25, 0.25, 0.25], ["O", "8h", 0, 0.0309, 0.2414], ["O", "8i", 0.2298, 0.25, 0.0176]], "relaxed_in": "r²SCAN", "starting_structure": "a calculated one from the Alexandria database", "slab": {"atoms": 84, "thickness_A": 17.3, "surface_cell": {"a": 5.83, "b": 8.22, "gamma": 90.0}}}, "values": {"surface_energy_J_per_m2": 1.94, "ionisation_energy_eV": 7.73, "electron_affinity_eV": 3.8, "ionisation_energy_hse06_eV": 8.5, "electron_affinity_hse06_eV": 3.4, "gap_at_face_eV": 2.46, "filled_surface_states_above_valence_top_eV": 0.99, "empty_surface_states_below_conduction_bottom_eV": 0.48, "tensile_surface_stress_averaged_over_directions_N_per_m": -0.3, "outer_atoms_move_out_from_slab_middle_A": {"O": 0.12}}, "ground_state": {"method": "r²SCAN", "program": "dft", "energy_above_hull_meV_per_atom": 8, "magnetic_order": "none"}, "run_times": {"this_property": ["The learned potential PET-OMat, first guess at the structure, which DFT may not use (14 atoms): 7 s on 4 vCPUs (AMD EPYC).", "The learned potential PET-OMat, screening and relaxations of candidate slabs, 3 runs (at most 128 atoms): from 2.1 min (1 face) to 7.6 min (12 faces) on 16 vCPUs, summing to 14 min.", "r²SCAN relaxation in a fixed cell (84 atoms, 4 k-points, cell with vacuum, 5 steps): 4 s on one H100 GPU.", "r²SCAN relaxation in a fixed cell, 5 runs (cell with vacuum): from 24 s (56 atoms, 6 k-points, 6 steps) to 80 s (140 atoms, 4 k-points, 5 steps) on 16 vCPUs (AMD EPYC), summing to 4.3 min.", "r²SCAN single point, 5 runs: from 6 s (28 atoms, 54 k-points) to 50 s (84 atoms, 9 k-points, cell with vacuum) on 4 vCPUs (AMD EPYC), summing to 1.9 min.", "r²SCAN single point, 8 runs (cell with vacuum): from 16 s (84 atoms, 4 k-points) to 84 s (140 atoms, 9 k-points) on 16 vCPUs (AMD EPYC), summing to 5.2 min.", "r²SCAN single point with band energies, 3 runs (cell with vacuum): from 88 s (84 atoms, 12 k-points, bands at 22 k-points) to 3.0 min (140 atoms, 9 k-points, bands at 16 k-points) on 16 vCPUs (AMD EPYC), summing to 6.4 min.", "r²SCAN single point with band energies (14 atoms, 48 k-points, bands at 1 k-point): 7 s on 4 vCPUs (AMD EPYC).", "HSE06 single point with band energies (14 atoms, 48 k-points, bands at 2 k-points): 8 s on 16 vCPUs (AMD EPYC 9R45).", "HSE06 single point, 3 runs (cell with vacuum): from 9.4 min (56 atoms, 6 k-points) to 89 min (84 atoms, 4 k-points) on 16 vCPUs (AMD EPYC), summing to 2.1 h.", "Together these used 42 vCPU-hours and 4 s of an H100.", "These runs were for 3 cuts of its faces together."]}}